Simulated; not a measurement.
{"material": "amorphous B₀.₆Zn₀.₄O₁.₃ on 4H-SiC", "family": "amorphous insulators on GaN and silicon carbide", "design": {"channel": "4H-SiC", "host": "B", "guest": "Zn", "share": 0.4, "nitrogen": 0}, "what": "one periodic stack of amorphous B₀.₆Zn₀.₄O₁.₃ and 4H-SiC(0001), with two interfaces", "formula": "Zn21B32C120H24O81Si120", "method": "Quenched from the melt with the learned potential PET-MAD, and partly relaxed in r²SCAN with the channel's inner planes held. The barriers use this stack's line-up, HSE06 edges for the channel, and dielectric-dependent PBE0 edges for the vibrating glass. The channel is two mirrored halves, whose backs are capped with hydrogen and face each other across a gap.", "check_against_measurements": {"summary": "Barriers for holes were compared with 18 photoemission values from three groups, mostly of simple oxides on GaN. A change of insulator within one group's values was 0.63 eV off, against 1.03 eV for predicting no change, but among the metal oxides alone it was hardly better than predicting no change. Barriers for electrons failed the same check (1.6 eV off, no better than no change), and oxynitrides, the interface's own dipole and the other properties are unchecked.", "properties": {"barrier for holes": {"bar": "missed, with an error in a change of 0.63 eV, where 0.5 was allowed and predicting no change gives 1.03", "least_change_taken_as_resolved": "0.65 eV"}}, "failed": {"barrier for electrons": "an error in a change of 1.63 eV, against a bar of 0.50 and 1.60 for predicting no change"}}, "known_limit": "Against 12 measured cases on GaN and SiC, ten of this method's conduction edges were within about 0.8 eV, as often high as low. MgO's was about 3 eV too low, and that of an oxide of Al and Ti 1.5 eV too high. So a change in the barrier for electrons between insulators was no better than predicting none.", "caveats": ["By our own rule, a cell is partly crystallised if its cations' strongest Bragg peak is over half a perfect crystal's. Glassy ones have 0.15 to 0.4 of it, and some lie between.", "The hybrid's gaps of these glasses can miss those of real films by about 2 eV either way. Silica's is 9.9 eV against a measured 8.9 (Afanas'ev and Stesmans, 2000), and MgO's barriers on GaN are 2.3 eV for holes and 0.1 for electrons, against a measured 1.2 and 2.8 (Supardan and colleagues, 2019)."], "quench_ps": 13.8, "partly_crystallised": false, "strongest_bragg_peak_of_the_cations": 0.163, "barriers_ev": {"electrons": 1.338, "holes": 2.399}, "r2scan_gap_at_one_k_point_ev": 2.723, "largest_force_left_ev_angstrom": 0.113, "structure_from_learned_potential": {"lattice_angstrom": [[9.228, 5.328, 0.0], [-9.228, 5.328, 0.0], [0.0, 0.0, 47.685]], "sites_fractional": [["Si", 0.0012, 0.4991, 0.5762], ["Si", 0.1653, 0.8298, 0.5743], ["Si", 0.9928, 0.994, 0.5765], ["Si", 0.1644, 0.3318, 0.5761], ["Si", 0.335, 0.6677, 0.573], ["Si", 0.3327, 0.1613, 0.5729], ["Si", 0.4963, 0.4962, 0.575], ["Si", 0.6596, 0.8296, 0.5728], ["Si", 0.497, 0.003, 0.5725], ["Si", 0.6684, 0.3343, 0.5744], ["Si", 0.8332, 0.6654, 0.5752], ["Si", 0.8311, 0.1648, 0.5742], ["C", 0.1669, 0.6647, 0.5614], ["C", 0.3294, 0.996, 0.5599], ["C", 0.1636, 0.1626, 0.563], ["C", 0.3322, 0.4988, 0.5617], ["C", 0.4981, 0.8356, 0.5602], ["C", 0.4992, 0.3315, 0.5615], ["C", 0.6642, 0.6636, 0.5619], ["C", 0.8297, 0.9966, 0.5617], ["C", 0.6661, 0.1673, 0.5611], ["C", 0.8343, 0.4998, 0.5619], ["C", 0.999, 0.8319, 0.5619], ["C", 0.9985, 0.3313, 0.5621], ["Si", 0.1663, 0.666, 0.5219], ["Si", 0.3321, 0.999, 0.521], ["Si", 0.1656, 0.1656, 0.5226], ["Si", 0.3328, 0.4995, 0.522], ["Si", 0.4995, 0.8338, 0.5211], ["Si", 0.5, 0.3334, 0.5218], ["Si", 0.6663, 0.6658, 0.522], ["Si", 0.8332, 0.9995, 0.5219], ["Si", 0.667, 0.1673, 0.5216], ["Si", 0.8338, 0.5001, 0.5222], ["Si", 0.9999, 0.8333, 0.5222], ["Si", 0.9999, 0.3333, 0.5224], ["C", 0.1667, 0.5, 0.5088], ["C", 0.3333, 0.8333, 0.5088], ["C", 0.1667, 1.0, 0.5088], ["C", 0.3333, 0.3333, 0.5088], ["C", 0.5, 0.6667, 0.5088], ["C", 0.5, 0.1667, 0.5088], ["C", 0.6667, 0.5, 0.5088], ["C", 0.8333, 0.8333, 0.5088], ["C", 0.6667, 1.0, 0.5088], ["C", 0.8333, 0.3333, 0.5088], ["C", 0.0, 0.6667, 0.5088], ["C", 0.0, 0.1667, 0.5088], ["Si", 0.1667, 0.5, 0.4691], ["Si", 0.3333, 0.8333, 0.4691], ["Si", 0.1667, 1.0, 0.4691], ["Si", 0.3333, 0.3333, 0.4691], ["Si", 0.5, 0.6667, 0.4691], ["Si", 0.5, 0.1667, 0.4691], ["Si", 0.6667, 0.5, 0.4691], ["Si", 0.8333, 0.8333, 0.4691], ["Si", 0.6667, 1.0, 0.4691], ["Si", 0.8333, 0.3333, 0.4691], ["Si", 0.0, 0.6667, 0.4691], ["Si", 0.0, 0.1667, 0.4691], ["C", 0.1667, 0.6667, 0.4559], ["C", 0.3333, 0.0, 0.4559], ["C", 0.1667, 0.1667, 0.4559], ["C", 0.3333, 0.5, 0.4559], ["C", 0.5, 0.8333, 0.4559], ["C", 0.5, 0.3333, 0.4559], ["C", 0.6667, 0.6667, 0.4559], ["C", 0.8333, 0.0, 0.4559], ["C", 0.6667, 0.1667, 0.4559], ["C", 0.8333, 0.5, 0.4559], ["C", 0.0, 0.8333, 0.4559], ["C", 0.0, 0.3333, 0.4559], ["Si", 0.1667, 0.6667, 0.4163], ["Si", 0.3333, 0.0, 0.4163], ["Si", 0.1667, 0.1667, 0.4163], ["Si", 0.3333, 0.5, 0.4163], ["Si", 0.5, 0.8333, 0.4163], ["Si", 0.5, 0.3333, 0.4163], ["Si", 0.6667, 0.6667, 0.4163], ["Si", 0.8333, 0.0, 0.4163], ["Si", 0.6667, 0.1667, 0.4163], ["Si", 0.8333, 0.5, 0.4163], ["Si", 0.0, 0.8333, 0.4163], ["Si", 0.0, 0.3333, 0.4163], ["C", 1.0, 0.5, 0.4032], ["C", 0.1667, 0.8333, 0.4032], ["C", 0.0, 0.0, 0.4032], ["C", 0.1667, 0.3333, 0.4032], ["C", 0.3333, 0.6667, 0.4032], ["C", 0.3333, 0.1667, 0.4032], ["C", 0.5, 0.5, 0.4032], ["C", 0.6667, 0.8333, 0.4032], ["C", 0.5, 1.0, 0.4032], ["C", 0.6667, 0.3333, 0.4032], ["C", 0.8333, 0.6667, 0.4032], ["C", 0.8333, 0.1667, 0.4032], ["Si", 1.0, 0.5, 0.3635], ["Si", 0.1667, 0.8333, 0.3635], ["Si", 0.0, 0.0, 0.3635], ["Si", 0.1667, 0.3333, 0.3635], ["Si", 0.3333, 0.6667, 0.3635], ["Si", 0.3333, 0.1667, 0.3635], ["Si", 0.5, 0.5, 0.3635], ["Si", 0.6667, 0.8333, 0.3635], ["Si", 0.5, 1.0, 0.3635], ["Si", 0.6667, 0.3333, 0.3635], ["Si", 0.8333, 0.6667, 0.3635], ["Si", 0.8333, 0.1667, 0.3635], ["C", 0.1667, 0.6667, 0.3503], ["C", 0.3333, 0.0, 0.3503], ["C", 0.1667, 0.1667, 0.3503], ["C", 0.3333, 0.5, 0.3503], ["C", 0.5, 0.8333, 0.3503], ["C", 0.5, 0.3333, 0.3503], ["C", 0.6667, 0.6667, 0.3503], ["C", 0.8333, 0.0, 0.3503], ["C", 0.6667, 0.1667, 0.3503], ["C", 0.8333, 0.5, 0.3503], ["C", 0.0, 0.8333, 0.3503], ["C", 0.0, 0.3333, 0.3503], ["H", 0.1667, 0.6667, 0.3278], ["H", 0.3333, 0.0, 0.3278], ["H", 0.1667, 0.1667, 0.3278], ["H", 0.3333, 0.5, 0.3278], ["H", 0.5, 0.8333, 0.3278], ["H", 0.5, 0.3333, 0.3278], ["H", 0.6667, 0.6667, 0.3278], ["H", 0.8333, 0.0, 0.3278], ["H", 0.6667, 0.1667, 0.3278], ["H", 0.8333, 0.5, 0.3278], ["H", 0.0, 0.8333, 0.3278], ["H", 0.0, 0.3333, 0.3278], ["Si", 0.0005, 0.4982, 0.9976], ["Si", 0.1723, 0.8404, 0.9997], ["Si", 0.9962, 0.9981, 0.0016], ["Si", 0.1651, 0.3279, 0.9998], ["Si", 0.3356, 0.6649, 0.9974], ["Si", 0.3326, 0.1626, 0.0017], ["Si", 0.5004, 0.4983, 0.0008], ["Si", 0.6734, 0.836, 0.9992], ["Si", 0.5076, 0.0039, 0.0006], ["Si", 0.6632, 0.3386, 0.0004], ["Si", 0.8391, 0.6693, 0.9976], ["Si", 0.8283, 0.1679, 0.0017], ["C", 0.1679, 0.6683, 0.0108], ["C", 0.3384, 0.9996, 0.0139], ["C", 0.1659, 0.1631, 0.0135], ["C", 0.3328, 0.4981, 0.0126], ["C", 0.5032, 0.8332, 0.0116], ["C", 0.4967, 0.3319, 0.0142], ["C", 0.6694, 0.6668, 0.012], ["C", 0.8324, 0.0024, 0.0143], ["C", 0.6664, 0.1726, 0.0141], ["C", 0.835, 0.5009, 0.012], ["C", 0.003, 0.8342, 0.013], ["C", 0.9998, 0.3326, 0.0127], ["Si", 0.1666, 0.6668, 0.0517], ["Si", 0.3341, 0.9995, 0.0532], ["Si", 0.1665, 0.1662, 0.0531], ["Si", 0.3333, 0.4999, 0.0524], ["Si", 0.5004, 0.8328, 0.0521], ["Si", 0.4994, 0.3331, 0.0534], ["Si", 0.6674, 0.6669, 0.0522], ["Si", 0.8329, 0.0003, 0.0533], ["Si", 0.6666, 0.1681, 0.0533], ["Si", 0.8341, 0.5004, 0.0521], ["Si", 0.0004, 0.8329, 0.0526], ["Si", 1.0, 0.3336, 0.0526], ["C", 0.1667, 0.5, 0.0659], ["C", 0.3333, 0.8333, 0.0659], ["C", 0.1667, 1.0, 0.0659], ["C", 0.3333, 0.3333, 0.0659], ["C", 0.5, 0.6667, 0.0659], ["C", 0.5, 0.1667, 0.0659], ["C", 0.6667, 0.5, 0.0659], ["C", 0.8333, 0.8333, 0.0659], ["C", 0.6667, 1.0, 0.0659], ["C", 0.8333, 0.3333, 0.0659], ["C", 0.0, 0.6667, 0.0659], ["C", 0.0, 0.1667, 0.0659], ["Si", 0.1667, 0.5, 0.1056], ["Si", 0.3333, 0.8333, 0.1056], ["Si", 0.1667, 1.0, 0.1056], ["Si", 0.3333, 0.3333, 0.1056], ["Si", 0.5, 0.6667, 0.1056], ["Si", 0.5, 0.1667, 0.1056], ["Si", 0.6667, 0.5, 0.1056], ["Si", 0.8333, 0.8333, 0.1056], ["Si", 0.6667, 1.0, 0.1056], ["Si", 0.8333, 0.3333, 0.1056], ["Si", 0.0, 0.6667, 0.1056], ["Si", 0.0, 0.1667, 0.1056], ["C", 0.1667, 0.6667, 0.1188], ["C", 0.3333, 0.0, 0.1188], ["C", 0.1667, 0.1667, 0.1188], ["C", 0.3333, 0.5, 0.1188], ["C", 0.5, 0.8333, 0.1188], ["C", 0.5, 0.3333, 0.1188], ["C", 0.6667, 0.6667, 0.1188], ["C", 0.8333, 0.0, 0.1188], ["C", 0.6667, 0.1667, 0.1188], ["C", 0.8333, 0.5, 0.1188], ["C", 0.0, 0.8333, 0.1188], ["C", 0.0, 0.3333, 0.1188], ["Si", 0.1667, 0.6667, 0.1584], ["Si", 0.3333, 0.0, 0.1584], ["Si", 0.1667, 0.1667, 0.1584], ["Si", 0.3333, 0.5, 0.1584], ["Si", 0.5, 0.8333, 0.1584], ["Si", 0.5, 0.3333, 0.1584], ["Si", 0.6667, 0.6667, 0.1584], ["Si", 0.8333, 0.0, 0.1584], ["Si", 0.6667, 0.1667, 0.1584], ["Si", 0.8333, 0.5, 0.1584], ["Si", 0.0, 0.8333, 0.1584], ["Si", 0.0, 0.3333, 0.1584], ["C", 1.0, 0.5, 0.1715], ["C", 0.1667, 0.8333, 0.1715], ["C", 0.0, 0.0, 0.1715], ["C", 0.1667, 0.3333, 0.1715], ["C", 0.3333, 0.6667, 0.1715], ["C", 0.3333, 0.1667, 0.1715], ["C", 0.5, 0.5, 0.1715], ["C", 0.6667, 0.8333, 0.1715], ["C", 0.5, 1.0, 0.1715], ["C", 0.6667, 0.3333, 0.1715], ["C", 0.8333, 0.6667, 0.1715], ["C", 0.8333, 0.1667, 0.1715], ["Si", 1.0, 0.5, 0.2112], ["Si", 0.1667, 0.8333, 0.2112], ["Si", 0.0, 0.0, 0.2112], ["Si", 0.1667, 0.3333, 0.2112], ["Si", 0.3333, 0.6667, 0.2112], ["Si", 0.3333, 0.1667, 0.2112], ["Si", 0.5, 0.5, 0.2112], ["Si", 0.6667, 0.8333, 0.2112], ["Si", 0.5, 1.0, 0.2112], ["Si", 0.6667, 0.3333, 0.2112], ["Si", 0.8333, 0.6667, 0.2112], ["Si", 0.8333, 0.1667, 0.2112], ["C", 0.1667, 0.6667, 0.2244], ["C", 0.3333, 0.0, 0.2244], ["C", 0.1667, 0.1667, 0.2244], ["C", 0.3333, 0.5, 0.2244], ["C", 0.5, 0.8333, 0.2244], ["C", 0.5, 0.3333, 0.2244], ["C", 0.6667, 0.6667, 0.2244], ["C", 0.8333, 0.0, 0.2244], ["C", 0.6667, 0.1667, 0.2244], ["C", 0.8333, 0.5, 0.2244], ["C", 0.0, 0.8333, 0.2244], ["C", 0.0, 0.3333, 0.2244], ["H", 0.1667, 0.6667, 0.2469], ["H", 0.3333, 0.0, 0.2469], ["H", 0.1667, 0.1667, 0.2469], ["H", 0.3333, 0.5, 0.2469], ["H", 0.5, 0.8333, 0.2469], ["H", 0.5, 0.3333, 0.2469], ["H", 0.6667, 0.6667, 0.2469], ["H", 0.8333, 0.0, 0.2469], ["H", 0.6667, 0.1667, 0.2469], ["H", 0.8333, 0.5, 0.2469], ["H", 0.0, 0.8333, 0.2469], ["H", 0.0, 0.3333, 0.2469], ["Zn", 0.1663, 0.6537, 0.6296], ["O", 0.0657, 0.3997, 0.9232], ["B", 0.2061, 0.2997, 0.8265], ["O", 0.4587, 0.5944, 0.7485], ["Zn", 0.6599, 0.562, 0.6327], ["B", 0.4128, 0.0744, 0.6205], ["O", 0.486, 0.0181, 0.607], ["O", 0.0789, 0.6481, 0.7508], ["O", 0.926, 0.7713, 0.8201], ["Zn", 0.563, 0.5424, 0.7208], ["Zn", 0.4302, 0.5484, 0.7889], ["O", 0.2558, 0.084, 0.8805], ["O", 0.6968, 0.7213, 0.6579], ["Zn", 0.9158, 0.9327, 0.7335], ["O", 0.5054, 0.8258, 0.6472], ["O", 0.4903, 0.488, 0.6095], ["B", 0.2536, 0.7106, 0.8012], ["O", 0.8227, 0.0803, 0.6548], ["O", 0.2468, 0.6206, 0.7788], ["B", 0.2027, 0.6415, 0.7531], ["O", 0.2758, 0.6729, 0.8269], ["B", 0.8033, 0.6465, 0.823], ["O", 0.9349, 0.8132, 0.6708], ["B", 0.5642, 0.4065, 0.9525], ["O", 0.3244, 0.2398, 0.6617], ["Zn", 0.7169, 0.4102, 0.6956], ["O", 0.7217, 0.5915, 0.8474], ["O", 0.758, 0.2536, 0.6464], ["Zn", 0.2945, 0.4856, 0.9443], ["O", 0.5707, 0.5437, 0.8854], ["O", 0.8008, 0.1625, 0.9669], ["O", 0.7088, 0.8587, 0.9651], ["Zn", 0.4091, 0.8879, 0.6721], ["O", 0.0856, 0.2116, 0.8136], ["O", 0.338, 0.1585, 0.7418], ["O", 0.2421, 0.8293, 0.7955], ["O", 0.1036, 0.1462, 0.7497], ["O", 0.8615, 0.0141, 0.9279], ["O", 0.7748, 0.7814, 0.8812], ["O", 0.0627, 0.3476, 0.6977], ["O", 0.5123, 0.7292, 0.7081], ["O", 0.0432, 0.0306, 0.6997], ["O", 0.1689, 0.8273, 0.6088], ["B", 0.609, 0.878, 0.7075], ["B", 0.2066, 0.0015, 0.9045], ["O", 0.973, 0.9902, 0.9674], ["Zn", 0.0517, 0.8375, 0.7899], ["B", 0.1135, 0.6789, 0.689], ["O", 0.8325, 0.1976, 0.7709], ["O", 0.8346, 0.6703, 0.6094], ["B", 0.2823, 0.0157, 0.9527], ["O", 0.0115, 0.5072, 0.6097], ["Zn", 0.1507, 0.3695, 0.889], ["B", 0.8036, 0.1644, 0.6358], ["Zn", 0.3167, 0.3354, 0.63], ["O", 0.5435, 0.3871, 0.9238], ["B", 0.6989, 0.6485, 0.8719], ["Zn", 0.9791, 0.2145, 0.9413], ["O", 0.7387, 0.5537, 0.8], ["B", 0.2962, 0.106, 0.6587], ["O", 0.4008, 0.0659, 0.6494], ["B", 0.7161, 0.8344, 0.7867], ["O", 0.3304, 0.1422, 0.9671], ["O", 0.0258, 0.5996, 0.9192], ["O", 0.3585, 0.6914, 0.6081], ["O", 0.3579, 0.3563, 0.7145], ["B", 0.4162, 0.6611, 0.7302], ["B", 0.6982, 0.1402, 0.7742], ["Zn", 0.3723, 0.0283, 0.7838], ["B", 0.1943, 0.1611, 0.8691], ["O", 0.5981, 0.7483, 0.7979], ["O", 0.3501, 0.1471, 0.6075], ["B", 0.7856, 0.7184, 0.6782], ["O", 0.1947, 0.8801, 0.9646], ["O", 0.5032, 0.4781, 0.9659], ["B", 0.2131, 0.1198, 0.7577], ["B", 0.4209, 0.2856, 0.7263], ["O", 0.9978, 0.4837, 0.9638], ["B", 0.049, 0.9478, 0.6799], ["O", 0.6008, 0.3165, 0.8202], ["O", 0.7471, 0.6293, 0.7005], ["O", 0.1144, 0.778, 0.708], ["O", 0.5632, 0.0773, 0.7774], ["O", 0.3461, 0.4268, 0.9103], ["Zn", 0.9805, 0.1505, 0.7812], ["B", 0.0291, 0.4996, 0.9346], ["Zn", 0.7869, 0.9058, 0.6366], ["O", 0.8324, 0.9275, 0.7744], ["Zn", 0.1523, 0.2454, 0.71], ["O", 0.5686, 0.3501, 0.7243], ["O", 0.9947, 0.8121, 0.7476], ["B", 0.2403, 0.5363, 0.8367], ["O", 0.204, 0.0456, 0.7815], ["O", 0.7534, 0.9391, 0.7136], ["O", 0.005, 0.5387, 0.6905], ["O", 0.2855, 0.4541, 0.8203], ["O", 0.6257, 0.8168, 0.6073], ["O", 0.2665, 0.2535, 0.8473], ["Zn", 0.9234, 0.9561, 0.8936], ["B", 0.7112, 0.3418, 0.6362], ["Zn", 0.5372, 0.1996, 0.9098], ["O", 0.5833, 0.2583, 0.8714], ["O", 0.0688, 0.9076, 0.9108], ["O", 0.0758, 0.1556, 0.8815], ["O", 0.4854, 0.4017, 0.7892], ["O", 0.1628, 0.9822, 0.6617], ["O", 0.319, 0.0328, 0.9241], ["B", 0.6646, 0.1146, 0.9519], ["O", 0.822, 0.1517, 0.608], ["B", 0.4852, 0.4596, 0.9057], ["O", 0.1697, 0.3346, 0.6096], ["Zn", 0.9903, 0.7369, 0.9356], ["Zn", 0.7787, 0.1196, 0.6933], ["B", 0.5932, 0.2989, 0.8468], ["Zn", 0.0118, 0.8314, 0.6284], ["B", 0.0582, 0.7455, 0.7349], ["O", 0.8245, 0.3108, 0.7032], ["O", 0.1637, 0.4836, 0.8595], ["O", 0.2095, 0.7305, 0.6671], ["O", 0.6708, 0.1571, 0.9259], ["B", 0.6055, 0.4311, 0.802], ["O", 0.6392, 0.3502, 0.966], ["O", 0.8495, 0.6775, 0.9642], ["B", 0.971, 0.3972, 0.6977], ["O", 0.289, 0.6647, 0.7301], ["O", 0.968, 0.973, 0.6106], ["O", 0.1583, 0.3116, 0.966], ["B", 0.4932, 0.7786, 0.6219], ["O", 0.5352, 0.029, 0.9664], ["O", 0.5622, 0.9705, 0.699], ["O", 0.6912, 0.427, 0.6547], ["O", 0.3397, 0.6542, 0.964], ["B", 0.8428, 0.9465, 0.9529], ["O", 0.6692, 0.3374, 0.6086]]}, "structure_after_r2scan": {"lattice_angstrom": [[9.228, 5.328, 0.0], [-9.228, 5.328, 0.0], [0.0, 0.0, 47.685]], "sites_fractional": [["Si", 0.003, 0.501, 0.5767], ["Si", 0.1664, 0.8311, 0.5745], ["Si", 0.9939, 0.9957, 0.5765], ["Si", 0.1654, 0.3323, 0.5764], ["Si", 0.3358, 0.6682, 0.5732], ["Si", 0.3339, 0.1621, 0.5731], ["Si", 0.4974, 0.4972, 0.5751], ["Si", 0.6604, 0.8305, 0.5728], ["Si", 0.4981, 0.0035, 0.5726], ["Si", 0.6695, 0.335, 0.5747], ["Si", 0.8342, 0.6665, 0.5752], ["Si", 0.8318, 0.1663, 0.5743], ["C", 0.168, 0.6659, 0.5616], ["C", 0.3304, 0.9968, 0.5601], ["C", 0.1649, 0.1635, 0.5631], ["C", 0.3328, 0.4994, 0.5618], ["C", 0.4987, 0.8361, 0.5603], ["C", 0.5003, 0.3323, 0.5618], ["C", 0.6651, 0.6646, 0.562], ["C", 0.8303, 0.998, 0.5619], ["C", 0.6669, 0.168, 0.5612], ["C", 0.8353, 0.5005, 0.5622], ["C", 0.9999, 0.833, 0.562], ["C", 0.9995, 0.3325, 0.5624], ["Si", 0.1665, 0.6661, 0.522], ["Si", 0.3322, 0.999, 0.5212], ["Si", 0.1659, 0.1657, 0.5226], ["Si", 0.3329, 0.4995, 0.5221], ["Si", 0.4996, 0.834, 0.5211], ["Si", 0.5002, 0.3335, 0.522], ["Si", 0.6664, 0.6659, 0.5221], ["Si", 0.8332, 0.9996, 0.522], ["Si", 0.667, 0.1673, 0.5217], ["Si", 0.834, 0.5, 0.5224], ["Si", 0.0001, 0.8334, 0.5223], ["Si", 0.0001, 0.3336, 0.5226], ["C", 0.1667, 0.5, 0.5088], ["C", 0.3333, 0.8333, 0.5088], ["C", 0.1667, 1.0, 0.5088], ["C", 0.3333, 0.3333, 0.5088], ["C", 0.5, 0.6667, 0.5088], ["C", 0.5, 0.1667, 0.5088], ["C", 0.6667, 0.5, 0.5088], ["C", 0.8333, 0.8333, 0.5088], ["C", 0.6667, 1.0, 0.5088], ["C", 0.8333, 0.3333, 0.5088], ["C", 0.0, 0.6667, 0.5088], ["C", 0.0, 0.1667, 0.5088], ["Si", 0.1667, 0.5, 0.4691], ["Si", 0.3333, 0.8333, 0.4691], ["Si", 0.1667, 1.0, 0.4691], ["Si", 0.3333, 0.3333, 0.4691], ["Si", 0.5, 0.6667, 0.4691], ["Si", 0.5, 0.1667, 0.4691], ["Si", 0.6667, 0.5, 0.4691], ["Si", 0.8333, 0.8333, 0.4691], ["Si", 0.6667, 1.0, 0.4691], ["Si", 0.8333, 0.3333, 0.4691], ["Si", 0.0, 0.6667, 0.4691], ["Si", 0.0, 0.1667, 0.4691], ["C", 0.1667, 0.6667, 0.4559], ["C", 0.3333, 0.0, 0.4559], ["C", 0.1667, 0.1667, 0.4559], ["C", 0.3333, 0.5, 0.4559], ["C", 0.5, 0.8333, 0.4559], ["C", 0.5, 0.3333, 0.4559], ["C", 0.6667, 0.6667, 0.4559], ["C", 0.8333, 0.0, 0.4559], ["C", 0.6667, 0.1667, 0.4559], ["C", 0.8333, 0.5, 0.4559], ["C", 0.0, 0.8333, 0.4559], ["C", 0.0, 0.3333, 0.4559], ["Si", 0.1667, 0.6667, 0.4163], ["Si", 0.3333, 0.0, 0.4163], ["Si", 0.1667, 0.1667, 0.4163], ["Si", 0.3333, 0.5, 0.4163], ["Si", 0.5, 0.8333, 0.4163], ["Si", 0.5, 0.3333, 0.4163], ["Si", 0.6667, 0.6667, 0.4163], ["Si", 0.8333, 0.0, 0.4163], ["Si", 0.6667, 0.1667, 0.4163], ["Si", 0.8333, 0.5, 0.4163], ["Si", 0.0, 0.8333, 0.4163], ["Si", 0.0, 0.3333, 0.4163], ["C", 1.0, 0.5, 0.4032], ["C", 0.1667, 0.8333, 0.4032], ["C", 0.0, 0.0, 0.4032], ["C", 0.1667, 0.3333, 0.4032], ["C", 0.3333, 0.6667, 0.4032], ["C", 0.3333, 0.1667, 0.4032], ["C", 0.5, 0.5, 0.4032], ["C", 0.6667, 0.8333, 0.4032], ["C", 0.5, 1.0, 0.4032], ["C", 0.6667, 0.3333, 0.4032], ["C", 0.8333, 0.6667, 0.4032], ["C", 0.8333, 0.1667, 0.4032], ["Si", 1.0, 0.5, 0.3635], ["Si", 0.1667, 0.8333, 0.3635], ["Si", 0.0, 0.0, 0.3635], ["Si", 0.1667, 0.3333, 0.3635], ["Si", 0.3333, 0.6667, 0.3635], ["Si", 0.3333, 0.1667, 0.3635], ["Si", 0.5, 0.5, 0.3635], ["Si", 0.6667, 0.8333, 0.3635], ["Si", 0.5, 1.0, 0.3635], ["Si", 0.6667, 0.3333, 0.3635], ["Si", 0.8333, 0.6667, 0.3635], ["Si", 0.8333, 0.1667, 0.3635], ["C", 0.1667, 0.6667, 0.3503], ["C", 0.3333, 0.0, 0.3503], ["C", 0.1667, 0.1667, 0.3503], ["C", 0.3333, 0.5, 0.3503], ["C", 0.5, 0.8333, 0.3503], ["C", 0.5, 0.3333, 0.3503], ["C", 0.6667, 0.6667, 0.3503], ["C", 0.8333, 0.0, 0.3503], ["C", 0.6667, 0.1667, 0.3503], ["C", 0.8333, 0.5, 0.3503], ["C", 0.0, 0.8333, 0.3503], ["C", 0.0, 0.3333, 0.3503], ["H", 0.1667, 0.6667, 0.3278], ["H", 0.3333, 0.0, 0.3278], ["H", 0.1667, 0.1667, 0.3278], ["H", 0.3333, 0.5, 0.3278], ["H", 0.5, 0.8333, 0.3278], ["H", 0.5, 0.3333, 0.3278], ["H", 0.6667, 0.6667, 0.3278], ["H", 0.8333, 0.0, 0.3278], ["H", 0.6667, 0.1667, 0.3278], ["H", 0.8333, 0.5, 0.3278], ["H", 0.0, 0.8333, 0.3278], ["H", 0.0, 0.3333, 0.3278], ["Si", 0.0, 0.499, 0.9981], ["Si", 0.1715, 0.8408, 1.0], ["Si", 0.9957, 0.9989, 0.0017], ["Si", 0.1647, 0.3286, 0.9998], ["Si", 0.335, 0.6655, 0.9977], ["Si", 0.3321, 0.1634, 0.0019], ["Si", 0.5001, 0.499, 0.001], ["Si", 0.6725, 0.836, 0.9995], ["Si", 0.5068, 0.0041, 0.0007], ["Si", 0.6632, 0.3393, 0.0006], ["Si", 0.8385, 0.6697, 0.9978], ["Si", 0.8278, 0.1683, 0.0019], ["C", 0.1675, 0.669, 0.011], ["C", 0.338, 0.0003, 0.0139], ["C", 0.1654, 0.1638, 0.0135], ["C", 0.3325, 0.4985, 0.0126], ["C", 0.5026, 0.8337, 0.0118], ["C", 0.4963, 0.3323, 0.0143], ["C", 0.6688, 0.6672, 0.0121], ["C", 0.8319, 0.003, 0.0144], ["C", 0.6658, 0.1731, 0.0142], ["C", 0.8348, 0.5015, 0.0121], ["C", 0.0024, 0.835, 0.0131], ["C", 0.9995, 0.3332, 0.0127], ["Si", 0.1666, 0.6671, 0.0517], ["Si", 0.3342, 0.9995, 0.0532], ["Si", 0.1663, 0.1661, 0.053], ["Si", 0.3331, 0.4997, 0.0524], ["Si", 0.5004, 0.8329, 0.0521], ["Si", 0.4992, 0.3329, 0.0534], ["Si", 0.6672, 0.6669, 0.0522], ["Si", 0.8328, 0.0004, 0.0533], ["Si", 0.6665, 0.1682, 0.0533], ["Si", 0.8339, 0.5003, 0.0521], ["Si", 0.0003, 0.833, 0.0526], ["Si", 0.9998, 0.3334, 0.0525], ["C", 0.1667, 0.5, 0.0659], ["C", 0.3333, 0.8333, 0.0659], ["C", 0.1667, 1.0, 0.0659], ["C", 0.3333, 0.3333, 0.0659], ["C", 0.5, 0.6667, 0.0659], ["C", 0.5, 0.1667, 0.0659], ["C", 0.6667, 0.5, 0.0659], ["C", 0.8333, 0.8333, 0.0659], ["C", 0.6667, 1.0, 0.0659], ["C", 0.8333, 0.3333, 0.0659], ["C", 0.0, 0.6667, 0.0659], ["C", 0.0, 0.1667, 0.0659], ["Si", 0.1667, 0.5, 0.1056], ["Si", 0.3333, 0.8333, 0.1056], ["Si", 0.1667, 1.0, 0.1056], ["Si", 0.3333, 0.3333, 0.1056], ["Si", 0.5, 0.6667, 0.1056], ["Si", 0.5, 0.1667, 0.1056], ["Si", 0.6667, 0.5, 0.1056], ["Si", 0.8333, 0.8333, 0.1056], ["Si", 0.6667, 1.0, 0.1056], ["Si", 0.8333, 0.3333, 0.1056], ["Si", 0.0, 0.6667, 0.1056], ["Si", 0.0, 0.1667, 0.1056], ["C", 0.1667, 0.6667, 0.1188], ["C", 0.3333, 0.0, 0.1188], ["C", 0.1667, 0.1667, 0.1188], ["C", 0.3333, 0.5, 0.1188], ["C", 0.5, 0.8333, 0.1188], ["C", 0.5, 0.3333, 0.1188], ["C", 0.6667, 0.6667, 0.1188], ["C", 0.8333, 0.0, 0.1188], ["C", 0.6667, 0.1667, 0.1188], ["C", 0.8333, 0.5, 0.1188], ["C", 0.0, 0.8333, 0.1188], ["C", 0.0, 0.3333, 0.1188], ["Si", 0.1667, 0.6667, 0.1584], ["Si", 0.3333, 0.0, 0.1584], ["Si", 0.1667, 0.1667, 0.1584], ["Si", 0.3333, 0.5, 0.1584], ["Si", 0.5, 0.8333, 0.1584], ["Si", 0.5, 0.3333, 0.1584], ["Si", 0.6667, 0.6667, 0.1584], ["Si", 0.8333, 0.0, 0.1584], ["Si", 0.6667, 0.1667, 0.1584], ["Si", 0.8333, 0.5, 0.1584], ["Si", 0.0, 0.8333, 0.1584], ["Si", 0.0, 0.3333, 0.1584], ["C", 1.0, 0.5, 0.1715], ["C", 0.1667, 0.8333, 0.1715], ["C", 0.0, 0.0, 0.1715], ["C", 0.1667, 0.3333, 0.1715], ["C", 0.3333, 0.6667, 0.1715], ["C", 0.3333, 0.1667, 0.1715], ["C", 0.5, 0.5, 0.1715], ["C", 0.6667, 0.8333, 0.1715], ["C", 0.5, 1.0, 0.1715], ["C", 0.6667, 0.3333, 0.1715], ["C", 0.8333, 0.6667, 0.1715], ["C", 0.8333, 0.1667, 0.1715], ["Si", 1.0, 0.5, 0.2112], ["Si", 0.1667, 0.8333, 0.2112], ["Si", 0.0, 0.0, 0.2112], ["Si", 0.1667, 0.3333, 0.2112], ["Si", 0.3333, 0.6667, 0.2112], ["Si", 0.3333, 0.1667, 0.2112], ["Si", 0.5, 0.5, 0.2112], ["Si", 0.6667, 0.8333, 0.2112], ["Si", 0.5, 1.0, 0.2112], ["Si", 0.6667, 0.3333, 0.2112], ["Si", 0.8333, 0.6667, 0.2112], ["Si", 0.8333, 0.1667, 0.2112], ["C", 0.1667, 0.6667, 0.2244], ["C", 0.3333, 0.0, 0.2244], ["C", 0.1667, 0.1667, 0.2244], ["C", 0.3333, 0.5, 0.2244], ["C", 0.5, 0.8333, 0.2244], ["C", 0.5, 0.3333, 0.2244], ["C", 0.6667, 0.6667, 0.2244], ["C", 0.8333, 0.0, 0.2244], ["C", 0.6667, 0.1667, 0.2244], ["C", 0.8333, 0.5, 0.2244], ["C", 0.0, 0.8333, 0.2244], ["C", 0.0, 0.3333, 0.2244], ["H", 0.1667, 0.6667, 0.2469], ["H", 0.3333, 0.0, 0.2469], ["H", 0.1667, 0.1667, 0.2469], ["H", 0.3333, 0.5, 0.2469], ["H", 0.5, 0.8333, 0.2469], ["H", 0.5, 0.3333, 0.2469], ["H", 0.6667, 0.6667, 0.2469], ["H", 0.8333, 0.0, 0.2469], ["H", 0.6667, 0.1667, 0.2469], ["H", 0.8333, 0.5, 0.2469], ["H", 0.0, 0.8333, 0.2469], ["H", 0.0, 0.3333, 0.2469], ["Zn", 0.172, 0.6616, 0.6303], ["O", 0.0638, 0.4021, 0.9238], ["B", 0.2244, 0.3291, 0.8287], ["O", 0.4862, 0.6219, 0.7516], ["Zn", 0.6617, 0.5694, 0.6325], ["B", 0.4181, 0.0783, 0.6207], ["O", 0.4872, 0.0175, 0.6073], ["O", 0.1266, 0.7033, 0.7578], ["O", 0.9217, 0.7547, 0.8183], ["Zn", 0.5763, 0.5643, 0.7216], ["Zn", 0.451, 0.5738, 0.792], ["O", 0.2529, 0.092, 0.8812], ["O", 0.708, 0.7314, 0.658], ["Zn", 0.9261, 0.9439, 0.735], ["O", 0.5054, 0.8189, 0.6479], ["O", 0.4916, 0.4907, 0.6097], ["B", 0.2943, 0.7586, 0.8088], ["O", 0.8264, 0.0871, 0.6549], ["O", 0.301, 0.6829, 0.7848], ["B", 0.2515, 0.6983, 0.7593], ["O", 0.3096, 0.7075, 0.8336], ["B", 0.7994, 0.6308, 0.8226], ["O", 0.9473, 0.8228, 0.6702], ["B", 0.5641, 0.4078, 0.9527], ["O", 0.3379, 0.2504, 0.6625], ["Zn", 0.7166, 0.4289, 0.6956], ["O", 0.7174, 0.5852, 0.8473], ["O", 0.7754, 0.2706, 0.6468], ["Zn", 0.2994, 0.4877, 0.9449], ["O", 0.5841, 0.5581, 0.8876], ["O", 0.7991, 0.1623, 0.967], ["O", 0.7084, 0.8595, 0.9654], ["Zn", 0.4235, 0.8999, 0.6717], ["O", 0.1078, 0.2491, 0.814], ["O", 0.3482, 0.1801, 0.7441], ["O", 0.2744, 0.873, 0.8054], ["O", 0.1098, 0.1558, 0.7514], ["O", 0.8597, 0.0159, 0.9281], ["O", 0.7843, 0.7926, 0.8771], ["O", 0.0143, 0.2909, 0.7019], ["O", 0.5339, 0.7478, 0.71], ["O", 0.0567, 0.0327, 0.7012], ["O", 0.1713, 0.8308, 0.6092], ["B", 0.6292, 0.8981, 0.7082], ["B", 0.2041, 0.0062, 0.9048], ["O", 0.9719, 0.9921, 0.9675], ["Zn", 0.0697, 0.8497, 0.7924], ["B", 0.1375, 0.6823, 0.6922], ["O", 0.8449, 0.2136, 0.7731], ["O", 0.8369, 0.6729, 0.6095], ["B", 0.2814, 0.017, 0.9529], ["O", 0.0159, 0.5127, 0.6104], ["Zn", 0.1523, 0.3813, 0.8898], ["B", 0.8103, 0.173, 0.636], ["Zn", 0.319, 0.3336, 0.6296], ["O", 0.5424, 0.3876, 0.924], ["B", 0.7039, 0.6547, 0.871], ["Zn", 0.9785, 0.2167, 0.9417], ["O", 0.7325, 0.5261, 0.8013], ["B", 0.31, 0.1163, 0.6595], ["O", 0.4144, 0.0768, 0.6498], ["B", 0.7424, 0.8483, 0.7915], ["O", 0.3303, 0.1437, 0.9671], ["O", 0.0372, 0.6105, 0.9204], ["O", 0.3595, 0.6929, 0.6084], ["O", 0.3594, 0.3755, 0.7166], ["B", 0.4473, 0.6936, 0.7338], ["B", 0.7104, 0.1603, 0.7749], ["Zn", 0.3934, 0.0656, 0.7895], ["B", 0.1959, 0.1743, 0.8705], ["O", 0.6273, 0.7579, 0.8031], ["O", 0.3521, 0.1479, 0.6079], ["B", 0.7984, 0.7305, 0.6779], ["O", 0.1935, 0.8816, 0.9647], ["O", 0.5027, 0.4793, 0.966], ["B", 0.2216, 0.1341, 0.7597], ["B", 0.425, 0.3062, 0.7282], ["O", 0.996, 0.4848, 0.9643], ["B", 0.0623, 0.9541, 0.6805], ["O", 0.5644, 0.29, 0.8205], ["O", 0.7608, 0.6446, 0.7008], ["O", 0.113, 0.7706, 0.7099], ["O", 0.5749, 0.1023, 0.7765], ["O", 0.3515, 0.4358, 0.9101], ["Zn", 0.9938, 0.1665, 0.7832], ["B", 0.032, 0.505, 0.9354], ["Zn", 0.7906, 0.9144, 0.6361], ["O", 0.8531, 0.945, 0.7783], ["Zn", 0.1595, 0.2469, 0.7109], ["O", 0.5726, 0.3717, 0.7252], ["O", 0.0047, 0.8257, 0.7491], ["B", 0.2609, 0.5636, 0.8406], ["O", 0.2131, 0.0591, 0.7834], ["O", 0.7699, 0.9597, 0.7164], ["O", 0.0836, 0.54, 0.6976], ["O", 0.3105, 0.4853, 0.8242], ["O", 0.6269, 0.8188, 0.6075], ["O", 0.2745, 0.2743, 0.85], ["Zn", 0.9223, 0.9615, 0.8938], ["B", 0.7183, 0.3501, 0.6363], ["Zn", 0.5317, 0.1965, 0.9112], ["O", 0.5699, 0.2518, 0.8722], ["O", 0.0667, 0.9123, 0.9112], ["O", 0.0756, 0.1665, 0.8824], ["O", 0.4762, 0.4058, 0.7908], ["O", 0.1784, 0.9922, 0.6628], ["O", 0.317, 0.034, 0.9242], ["B", 0.663, 0.1145, 0.9521], ["O", 0.8207, 0.154, 0.6082], ["B", 0.4902, 0.4663, 0.906], ["O", 0.1702, 0.3332, 0.61], ["Zn", 0.9958, 0.7435, 0.9368], ["Zn", 0.8019, 0.1437, 0.6942], ["B", 0.5693, 0.282, 0.8473], ["Zn", 0.0132, 0.8347, 0.628], ["B", 0.0767, 0.7647, 0.7378], ["O", 0.8352, 0.349, 0.7039], ["O", 0.1676, 0.5, 0.8608], ["O", 0.2175, 0.7418, 0.6682], ["O", 0.6693, 0.1574, 0.926], ["B", 0.5915, 0.4183, 0.803], ["O", 0.6392, 0.3517, 0.9661], ["O", 0.8491, 0.6787, 0.9644], ["B", 0.9801, 0.3983, 0.7016], ["O", 0.3302, 0.7136, 0.7356], ["O", 0.9704, 0.9767, 0.6107], ["O", 0.1591, 0.3131, 0.9659], ["B", 0.4941, 0.7777, 0.6221], ["O", 0.5336, 0.0293, 0.9665], ["O", 0.5818, 0.9873, 0.6981], ["O", 0.6969, 0.4361, 0.6544], ["O", 0.3393, 0.6555, 0.9643], ["B", 0.8416, 0.948, 0.9532], ["O", 0.6696, 0.3367, 0.6091]]}, "definitions": "The barrier for holes is the channel's valence edge less the insulator's, and that for electrons is the insulator's conduction edge less the channel's. By our own rule, the glass's valence edge passes over one filled level for every 20 anions, which in oxides usually puts it 0.2 to 0.7 eV under the highest, and with nitrogen can put it further. Its conduction edge passes over up to as many empty levels that are spread over fewer than ten atoms.", "run_times": ["r²SCAN and HSE06 on the channel's crystal (8 atoms): 8 s on 16 vCPUs (Intel Xeon).", "melt, quench and vibrations of the glass with PET-MAD, 6 runs (138 atoms): 1,757 to 4,021 s each on 4 vCPUs (AMD EPYC, Intel Xeon).", "r²SCAN relaxation of the glass in the DFT code, 6 runs (138 atoms): 434 to 750 s each on 16 vCPUs (Intel Xeon).", "levels of the glass in the DFT code, once with HSE06 and twice with dielectric-dependent PBE0, 6 runs (138 atoms): 511 to 1,264 s each on 16 vCPUs (Intel Xeon).", "melt and quench of the insulator on the channel with PET-MAD, 10 runs (302 atoms): 878 to 2,136 s each on 16 vCPUs (AMD EPYC, Intel Xeon).", "r²SCAN relaxation of the stack in the DFT code, 10 runs (398 atoms): 203 to 544 s each on 16 vCPUs (Intel Xeon)."]}